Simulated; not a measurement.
{"formula": "C17H15N2O3P", "space_group": "P-1", "property": "effective masses", "method": {"name": "r²SCAN+rVV10 without spin–orbit coupling or phonons, as the bare bands' conductivity masses, averaged over each edge's carriers at 300 K", "program": "The DFT code and BoltzTraP2 26.3.1"}, "notes": ["A carrier's mass is the harmonic mean over directions.", "The distance to the next band is the least at one k-point, among the states within 0.1 eV of the edge.", "A density-of-states mass gives the effective density of states at 300 K, and can lie under the conductivity mass where a band isn't parabolic.", "Values are capped at 50 mₑ. A heavier mass is only rough, and the interpolation's noise can make it far too light.", "Coordinates of k are in the reciprocal axes of the conventional cell.", "The remaining notes are on the crystal's structure and ground state.", "In a crystal of molecules, the gap in r²SCAN+rVV10 was typically 35 to 45% narrower than by G₀W₀ in our tests."], "structure": {"cell": {"a": 8.053, "b": 8.653, "c": 11.001, "alpha": 78.79, "beta": 84.88, "gamma": 74.46}, "sites": [["C", "2i", 0.015, 0.1553, 0.1095], ["C", "2i", 0.0409, 0.69, 0.9621], ["C", "2i", 0.0795, 0.4637, 0.7091], ["C", "2i", 0.1058, 0.9268, 0.8309], ["C", "2i", 0.1182, 0.5861, 0.6224], ["C", "2i", 0.2161, 0.6141, 0.9705], ["C", "2i", 0.2287, 0.9774, 0.3932], ["C", "2i", 0.239, 0.9946, 0.515], ["C", "2i", 0.2668, 0.0945, 0.2957], ["C", "2i", 0.2808, 0.8521, 0.8415], ["C", "2i", 0.2858, 0.1284, 0.5403], ["C", "2i", 0.2992, 0.5622, 0.6228], ["C", "2i", 0.3121, 0.2294, 0.3216], ["C", "2i", 0.3213, 0.2463, 0.4436], ["C", "2i", 0.3357, 0.6947, 0.9088], ["C", "2i", 0.3593, 0.4269, 0.7098], ["C", "2i", 0.4639, 0.658, 0.2564], ["H", "2i", 0.0391, 0.5708, 0.2611], ["H", "2i", 0.0278, 0.68, 0.5644], ["H", "2i", 0.0548, 0.3694, 0.9897], ["H", "2i", 0.0627, 0.0479, 0.7762], ["H", "2i", 0.1939, 0.8723, 0.3734], ["H", "2i", 0.2104, 0.9034, 0.5904], ["H", "2i", 0.2306, 0.8511, 0.0684], ["H", "2i", 0.2586, 0.4918, 0.0236], ["H", "2i", 0.2944, 0.1416, 0.6354], ["H", "2i", 0.3387, 0.3225, 0.2468], ["H", "2i", 0.3758, 0.9152, 0.7974], ["H", "2i", 0.377, 0.6332, 0.5647], ["H", "2i", 0.352, 0.3538, 0.4618], ["H", "2i", 0.4726, 0.6381, 0.9154], ["H", "2i", 0.4554, 0.1941, 0.8994], ["P", "2i", 0.2414, 0.0849, 0.137], ["O", "2i", 0.2248, 0.3653, 0.7635], ["O", "2i", 0.3426, 0.184, 0.0505], ["O", "2i", 0.3408, 0.6112, 0.31], ["N", "2i", 0.2816, 0.8863, 0.1364], ["N", "2i", 0.4477, 0.7941, 0.1665]], "relaxed_in": "r²SCAN+rVV10", "starting_structure": "a measured one from the Crystallography Open Database"}, "values": {"electron_mass_mₑ": 9.7, "electron_masses_by_direction_mₑ": {"at 19° from a": 5.5, "at 16° from [10−1]": 11, "at 7° from the normal to the ac plane": 29}, "electron_density_of_states_mass_mₑ": 7.6, "effective_density_of_conduction_states_at_300_K_per_cm3": 5.2e+20, "conduction_bottom_at": "near k = (0.03, 0.36, −0.15)", "distance_to_the_next_conduction_band_eV": 0.03, "hole_mass_mₑ": "over 50", "hole_masses_by_direction_mₑ": {"at 9° from [1−10]": 34, "at 11° from [111]": 43, "at 14° from [11−1]": "over 50"}, "hole_density_of_states_mass_mₑ": 14, "effective_density_of_valence_states_at_300_K_per_cm3": 1.3e+21, "valence_top_at": "near k = (0.03, 0.36, −0.15)", "distance_to_the_next_valence_band_eV": 0.04}, "ground_state": {"method": "r²SCAN+rVV10", "program": "dft", "energy_above_hull_meV_per_atom": 277, "magnetic_order": "none"}, "notes_on_the_results": {"notes": ["Holes, whose edge lies at a point near k = (0.03, 0.36, −0.15): 34.1 mₑ at 9° from [1−10], 43.3 at 11° from [111] and 140 at 14° from [11−1], with a harmonic mean of 50. Their density-of-states mass, with all bands and valleys, is 13.7 mₑ. At the edge's own wavevector, the next band lies 0.11 eV lower. Among the states within 0.1 eV of the edge, that vertical distance falls to about 0.04 eV."], "on_the_method": {"known_error": "We have no test on crystals of molecules or on bands as narrow as its electrons' and holes', whose masses depend strongly on the functional, and whose real carriers often hop as small polarons."}}, "run_times": {"this_property": ["r²SCAN+rVV10 single point with band energies, 6 runs (76 atoms, 18 k-points): from 13 s (bands at 7 k-points) to 80 s (bands at 320 k-points) on 16 vCPUs, summing to 4.3 min.", "BoltzTraP2, band interpolation and Boltzmann transport (76 atoms, 7 bands, 288 irreducible k-points): 4 s on 4 vCPUs (AMD EPYC).", "Together these used 69 vCPU-minutes."]}}